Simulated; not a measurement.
{"formula": "YInTeSe", "space_group": "R3m", "property": "refractive index and optical absorption", "method": {"name": "r²SCAN+rVV10 by independent particles, moved to HSE06's gap, without excitons, local fields, phonons or spin–orbit coupling", "program": "dft", "known_error": "In our tests on 54 crystals with direct gaps over 1.2 eV, it missed the refractive index measured below the gap by 3% on average, while Abbe numbers were about a quarter too high, and absorption near the edge was often only half the measured."}, "notes": ["If p, d or f levels of Te form a band edge, spin–orbit coupling mixes them, which can brighten a weak or forbidden transition, though not one that parity forbids.", "Coordinates of k are in the reciprocal axes of the conventional cell.", "The remaining notes are on the crystal's structure and ground state.", "Without spin–orbit coupling, a narrow gap in r²SCAN+rVV10 of a compound of Sb, Te, Hg or Tl can be too wide as well as too narrow."], "caution": "Some of these results are doubtful; see the notes after them.", "structure": {"cell": {"a": 4.239, "c": 23.971}, "sites": [["Y", "3a", 0, 0, 0], ["In", "3a", 0, 0, 0.1639], ["Te", "3a", 0, 0, 0.5862], ["Se", "3a", 0, 0, 0.3932]], "relaxed_in": "r²SCAN+rVV10", "starting_structure": "a calculated one from the Alexandria database"}, "values": {"refractive_index_at_long_wavelengths": 3.05, "electronic_permittivity": 9.31, "refractive_index_at_589_nm": 3.68, "refractive_index_at_589_nm_by_polarisation": {"across c": 3.5, "along c": 4.0}, "birefringence_at_long_wavelengths": 0.246, "birefringence_at_589_nm": 0.498, "abbe_number": null, "onset_of_direct_absorption_at_1_per_μm_eV": 2.44, "onset_above_band_gap_eV": 1.6, "onset_of_direct_absorption_at_10_per_μm_eV": 2.48, "direct_absorption_at_589_nm_per_μm": 0.056, "efficiency_of_an_ideal_solar_cell_0.5_μm_thick_by_direct_absorption_percent": 4.0}, "ground_state": {"method": "r²SCAN+rVV10", "program": "dft", "energy_above_hull_meV_per_atom": 79, "magnetic_order": "none"}, "notes_on_the_results": {"notes": ["Every transition is moved up by 0.40 eV, which makes the least direct gap 2.10 eV, as in HSE06. The band gap in HSE06 is 0.84 eV, and without phonons nothing is absorbed between the two.", "The transition across r²SCAN+rVV10's least direct gap, at the zone-boundary point k = (0, 0, 1.5), is weak: its Kane energy 2|p|²/m is 0.38 eV, as a mean over polarisations (0.58 across c and 0.00 along c). That is summed over the 2 transitions within about 0.03 eV of the lowest. The first transition at that point whose mean Kane energy is 1 eV or more lies 0.84 eV higher.", "Direct absorption that is under 1 per μm, but can still matter in a thick piece, begins at the least direct gap of 2.10 eV.", "Up to 9 eV, the mean ε₂, smoothed, has peaks of 18 at 3.5 eV, 14 at 4.6 eV and 3.4 at 8.1 eV.", "Light of 589 nm lies above the direct gap, so the index there is the real part of a complex one, which we haven't tested and which can change fast with the wavelength. The mean index rises by 0.9611 from 656 to 486 nm, for an Abbe number of 2.8, which doesn't count, since the crystal absorbs at or near those wavelengths.", "Sunlight (AM1.5G) offers 52.4 mA/cm² above the band gap of 0.84 eV, of which a film 500 nm thick on a mirror, with no reflection at its front, absorbs 8.5 by direct transitions. With only the radiative loss of a perfect absorber with that gap, a film's efficiency would be 4.0%. With so indirect a gap a real film also absorbs with a phonon's help, as silicon does, and could be far more efficient.", "Spin–orbit coupling, which is left out, narrows the least direct gap by 0.08 eV, and may move the onsets by as much.", "The onsets share the error of HSE06's gap. In our tests on 27 semiconductors to which it gave under 1 eV, HSE06 missed the measured gap by 0.2 eV on average."]}, "run_times": {"this_property": ["HSE06 single point with band energies (4 atoms, 196 k-points, bands at 2 k-points): 32 s on 16 vCPUs (AMD EPYC).", "r²SCAN+rVV10 single point with independent-particle optics, 2 runs (4 atoms, 338 k-points): 21 s (1 k-point for the optics, 14 empty bands) and 12 min (28 empty bands) on 4 vCPUs (AMD EPYC).", "Together these used 59 vCPU-minutes."]}}